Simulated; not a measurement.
{"formula": "Cs3Mn2Br7", "space_group": "I4/mmm", "property": "magnetocrystalline anisotropy and orbital moments", "method": {"name": "r²SCAN with spin–orbit coupling, in the projected form, by second variation", "program": "dft", "known_error": "On insulators with first-row d³ or high-spin d⁵ ions in our tests, it missed the measured anisotropy by up to 0.35 meV per magnetic atom. On eight of those in the DFT code, second variation missed by up to 0.13 meV, which was half of that crystal's measured value, and gave the wrong sign for one with a tiny anisotropy. r²SCAN has no unique form for spins that can tilt. On 60 random magnets with small cells, in the DFT code but with older PAW data and coarser k-meshes, the spin–orbit part in its multicollinear form, which we trust less, differed from the projected form's by a median of 21%, and had the other sign for 6. In the projected form, second variation came within 10% of self-consistent runs for 56 of the 58 of those that had both."}, "notes": ["Spin–orbit coupling is added to the collinear state by second variation. In r²SCAN the spin moments within atomic spheres are Mn ±4.46 μB. This calculation leaves out the U, so its moments and gap differ from the ground state's. Without spin–orbit coupling, and on a rough k-mesh, the gap is about 3.5 eV.", "The anisotropy is for 0 K, and includes the dipolar energy. We haven't tested the orbital moments against measurements.", "The remaining notes are on the crystal's structure and ground state.", "In our tests on five chlorides and bromides, the gap in r²SCAN with a U was up to 1.5 eV too narrow.", "r²SCAN+U+rVV10 can choose the wrong magnetic order, or give one to a crystal that really has none."], "caution": "Some of these results are doubtful; see the notes after them.", "structure": {"cell": {"a": 5.381, "c": 28.224}, "sites": [["Cs", "2a", 0, 0, 0], ["Cs", "4e", 0, 0, 0.1817], ["Mn", "4e", 0, 0, 0.4029], ["Br", "2b", 0, 0, 0.5], ["Br", "4e", 0, 0, 0.309], ["Br", "8g", 0, 0.5, 0.0935]], "relaxed_in": "r²SCAN+U+rVV10 (U = 1.7 eV on Mn)", "starting_structure": "a calculated one from the Alexandria database"}, "values": {"anisotropy_constant_MJ_per_m3": -0.012, "anisotropy_energy_meV_per_magnetic_atom": -0.016, "easy_plane_at_right_angles_to": "c", "direction_is_clear_of_the_known_error": false, "orbital_moments_μB": {"spins along c": {"Mn": 0.013}, "spins along [1 −1 0]": {"Mn": 0.014}}}, "ground_state": {"method": "r²SCAN+U+rVV10", "program": "dft", "energy_above_hull_meV_per_atom": 14, "magnetic_order": "antiferromagnetic"}, "notes_on_the_results": {"notes": ["In the calculated order, spins are opposed in all of the Mn–Mn pairs at 5.38 Å and in all at 5.48 Å. The real crystal's pattern can be another.", "The spins come out lying in the plane at right angles to c. Along c they cost 0.0156 meV per magnetic atom more, so K = −0.0123 MJ/m³. K is less than semilocal functionals usually miss by in an insulator, so which direction is easier isn't settled. The order has less symmetry than the crystal, and this is for the domain whose spins are reversed by the shortest step along [1 −1 1] and kept by that along [111].", "In meV per magnetic atom, the energy along [1 −1 0] less that along c is made of −0.0252 from spin–orbit coupling in second variation and +0.0096 from the dipolar fields between the atoms (without a sample's shape). Half the change in each element's spin–orbit energy is Cs +0.0012, Mn −0.0177, Br −0.0080. That splits what two elements cause together equally between them, and would add up to the first part if second order were exact.", "Orbital moments are means over a site's atoms, projected on orthogonalised (Löwdin) atomic orbitals, in second variation, and positive where parallel to the atom's spin.", "The dipolar part is summed over the spin density of the run without spin–orbit coupling. It leaves out each atom's field on itself, taking an atom to be all the points that lie nearest to it. With touching spheres as the atoms, it would be +0.0097 meV per magnetic atom, in place of +0.0096.", "In its projected form, r²SCAN sees the spin density only along the direction that is being tested, so a tilt of the spins away from that direction has no exchange field.", "The finest k-mesh has 120 points, with a smearing of 0.05 eV. The directions are compared by their free energies at that smearing. The PAW data and the cutoff, of 528 eV, are the defaults of the DFT code."]}, "run_times": {"this_property": ["r²SCAN single point (24 atoms, 15 k-points, spin-polarised): 18 s on 8 vCPUs (Intel Xeon).", "NumPy and SciPy, dipolar sum over the spin density: 15 s on 8 vCPUs (Intel Xeon).", "r²SCAN single point with force-theorem magnetic anisotropy, continued from the converged state, 2 runs (24 atoms, 15 k-points, spin-polarised): 54 s and 2.7 min (120-point k-mesh for the non-self-consistent bands) on 8 vCPUs (Intel Xeon).", "Together these used 33 vCPU-minutes."]}}